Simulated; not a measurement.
{"material": "amorphous SiO₂/largely crystalline HfO₂ with an oxide layer of 75% Ta and 25% Zr", "family": "dipole layers between amorphous silica and largely crystalline hafnia", "design": {"dopant": "Zr", "codopant": "Ta", "share": 75}, "added_cations_1e14_per_cm2": {"Ta": 5.44, "Zr": 1.81}, "method": "Learned potentials made this structure. NEP89 quenched the two films, and PET-MAD relaxed them, and then, with every mass set to 25 u, melted the middle of the stack at 5000 K, held it at 3200 K for 4.5 ps, cooled it to 1400 K in 9 ps and then to 100 K, and relaxed it. r²SCAN at 500 eV (PAW, Γ point, dipole correction) then relaxed it for up to 12 steps, towards 0.12 eV/Å. Atoms tagged 0 stayed where the potentials put them, and those tagged 2 moved as one body. The undoped stacks' and crystalline oxides' values were calculated beforehand in the DFT code, with the same PAW files. A threshold shift is the vacuum step of a blank, which is the same stack with a layer of HfO₂, less this stack's.", "check_against_measurements": "This method missed its check: for six elements, differences between mean shifts were 0.32 V off, where 0.25 was allowed and predicting no change gives 0.44. That supports a large change's direction, and not its size. The other quantities are unchecked. No measured shift was compared for Zr.", "limits": "There is no silicon channel, gate metal or fixed charge, and the layer was put at the interface by hand. The potentials have no explicit long-range electrostatics. PET-MAD's energies favour large dipoles more than r²SCAN's do, so it probably exaggerates differences between layers. The slab's free faces can set its gap. The melt's height is fixed by an assumed volume for each oxide, which the added thickness mostly repeats.", "note": "This is one small glass. Its step scatters from glass to glass by 0.6 to 1.2 V, depending on the layer, so only the mean of many is a prediction. A state's shares are as the DFT code divides it among the atoms, and another division would give other shares.", "zero_of_the_shifts": "The blank only adds HfO₂ to HfO₂, which should shift nothing, yet its vacuum step lies 0.26 ± 0.05 V from that of the stack with no layer, for an unknown cause. So the zero of these shifts is unsure by about that much, and those from the blank were mostly more negative than the measured ones. This layer's mean shift is negative from the blank and positive from the stack with no layer, so the calculation doesn't show which way it moves a threshold.", "threshold_shift_of_all_cells_V": {"mean": -0.092, "standard_error": 0.071, "cells": 126, "mean_from_the_stack_with_no_layer": 0.18}, "r2SCAN": {"vacuum_step_hafnia_less_silica_eV": -1.195, "slab_gap_eV": 4.156, "highest_filled_state_shares": {"O": 0.95, "Si": 0.01, "Hf": 0.01, "Zr": 0.01, "Ta": 0.02}, "lowest_empty_state_shares": {"O": 0.33, "Si": 0.0, "Hf": 0.03, "Zr": 0.05, "Ta": 0.58}, "threshold_shift_V": 0.399, "largest_force_left_eV_per_angstrom": 0.076, "dopants": {"Ta": {"effective_coordination_number": 5.39, "oxygen_bond_angstrom": 1.959, "share_of_its_oxygens_on_Si": 0.27, "share_of_its_oxygens_on_Hf": 0.35}, "Zr": {"effective_coordination_number": 5.67, "oxygen_bond_angstrom": 2.088, "share_of_its_oxygens_on_Si": 0.08, "share_of_its_oxygens_on_Hf": 0.33}}, "Si_O_Si_bridges": 43, "oxygens_on_one_Si": 9, "O_O_bonds": 0}, "structure_from_the_learned_potentials": {"cell_angstrom": [10.5, 10.5, 30.0], "elements": "O Si O O Si O O O Si O O O Si Si O O Si O O Si Si Si O O O O O O O Si Si O O Si O Si Si O Si O O O O O O O Si O O Si O Si O Si O Si O O O Si O O O Si O O Si Si O O O O O O Hf O O Hf O Hf O Hf O O Hf O O O O O O Hf O O Hf Hf O O Hf O Hf O O O O O O Hf Hf Hf O Hf O Hf Hf O Hf O O O O Hf O O O Hf Hf O O Hf O O O Hf O O Hf O O O Hf O O O O O O O O O O Zr Ta O O Ta O Ta O O Zr O Ta O O O O Ta O O Ta", "tags": "111010011110011110000000011011011100110100001000111110100110100100001011222122221211212122112121111122112111112221121122112212211222121112221221111111111111111111111111111", "positions_angstrom": [[1.63, 10.039, 11.583], [1.022, 0.998, 11.98], [6.009, 6.223, 9.263], [5.727, 4.44, 7.535], [4.673, 7.219, 12.167], [9.86, 3.636, 6.135], [4.069, 10.345, 7.873], [8.043, 7.921, 10.892], [1.811, 3.343, 13.442], [6.87, 3.862, 9.883], [5.763, 8.274, 12.67], [3.89, 1.062, 5.531], [5.192, 7.603, 6.319], [6.38, 1.938, 12.555], [0.741, 5.48, 10.593], [3.131, 5.845, 9.333], [1.594, 6.363, 9.533], [2.062, 2.992, 5.884], [9.553, 6.292, 6.293], [6.739, 4.906, 8.692], [4.602, 10.347, 6.328], [10.162, 10.208, 6.761], [0.714, 2.523, 8.071], [4.682, 3.587, 5.447], [3.867, 2.398, 7.79], [8.134, 8.277, 13.513], [3.095, 4.307, 13.456], [0.279, 1.008, 5.963], [8.825, 2.181, 9.137], [8.625, 8.729, 9.602], [3.622, 2.554, 6.17], [1.502, 7.899, 10.079], [5.279, 4.793, 14.693], [8.89, 7.574, 12.284], [6.201, 0.14, 6.496], [4.479, 6.776, 9.163], [0.65, 8.869, 11.061], [0.473, 1.575, 10.549], [4.22, 1.172, 8.815], [5.159, 3.014, 12.499], [7.399, 4.626, 5.559], [4.439, 8.884, 5.621], [8.222, 4.952, 8.006], [5.248, 6.187, 5.524], [4.613, 1.255, 10.266], [1.017, 6.368, 8.0], [5.783, 4.693, 5.942], [9.318, 7.638, 8.628], [9.125, 5.969, 12.353], [10.208, 4.921, 11.74], [3.55, 8.863, 16.91], [4.693, 4.401, 13.206], [2.118, 2.085, 12.462], [8.778, 4.847, 6.459], [6.159, 0.322, 12.664], [7.301, 9.563, 6.998], [8.658, 9.953, 6.22], [0.555, 4.226, 12.926], [5.052, 5.632, 12.2], [10.303, 7.266, 7.384], [7.467, 1.947, 11.376], [10.142, 0.188, 8.315], [4.367, 7.405, 7.689], [8.127, 2.97, 10.36], [7.586, 9.566, 8.601], [0.325, 8.695, 6.73], [10.347, 1.604, 9.082], [0.586, 2.57, 6.456], [9.291, 3.823, 11.034], [6.732, 8.081, 6.596], [9.838, 9.537, 10.342], [4.357, 7.609, 10.601], [8.79, 9.388, 22.539], [5.291, 6.665, 22.738], [1.792, 8.139, 24.124], [8.856, 7.677, 18.816], [3.533, 1.744, 24.548], [0.038, 0.303, 23.018], [5.284, 4.136, 22.541], [0.038, 5.552, 23.025], [5.325, 7.405, 18.932], [5.293, 8.139, 24.128], [3.527, 2.724, 20.776], [0.404, 1.69, 17.138], [7.039, 0.301, 23.025], [4.762, 4.768, 18.68], [7.037, 1.741, 24.553], [0.159, 0.038, 20.868], [0.041, 9.434, 24.491], [1.789, 6.665, 22.736], [0.081, 7.942, 20.682], [8.805, 3.835, 20.408], [1.788, 1.415, 22.732], [1.797, 7.854, 15.513], [8.785, 2.888, 24.129], [1.73, 9.131, 20.415], [3.454, 10.44, 20.893], [6.951, 0.588, 17.3], [7.153, 1.206, 19.279], [5.667, 0.498, 15.095], [1.785, 2.887, 24.125], [7.044, 9.435, 24.501], [1.72, 10.322, 18.709], [2.073, 2.458, 18.725], [3.541, 6.995, 24.548], [7.108, 2.469, 13.901], [5.204, 10.176, 18.961], [5.302, 3.806, 20.439], [10.476, 1.299, 19.087], [3.506, 6.4, 18.991], [0.038, 1.74, 24.549], [3.539, 5.552, 23.023], [8.79, 6.666, 22.737], [3.653, 1.23, 19.344], [1.861, 3.891, 20.409], [8.788, 1.418, 22.736], [0.006, 6.462, 19.27], [0.058, 5.267, 20.92], [3.543, 9.437, 24.499], [0.042, 6.993, 24.552], [8.91, 10.453, 19.024], [8.808, 9.07, 20.43], [5.296, 9.386, 22.543], [5.289, 1.414, 22.739], [8.932, 5.178, 18.904], [8.792, 8.139, 24.126], [7.038, 5.55, 23.026], [0.136, 2.77, 20.507], [3.547, 5.308, 20.829], [3.538, 0.301, 23.022], [7.029, 4.183, 24.502], [1.795, 9.386, 22.538], [3.841, 6.221, 16.665], [5.285, 2.889, 24.127], [7.042, 10.46, 20.883], [3.387, 7.924, 20.408], [5.282, 8.866, 20.455], [8.78, 4.138, 22.544], [7.043, 6.991, 24.553], [1.786, 4.136, 22.542], [7.206, 6.479, 18.999], [0.031, 4.183, 24.498], [3.534, 4.186, 24.499], [6.95, 5.263, 20.67], [8.127, 10.481, 14.827], [1.853, 0.237, 15.782], [3.77, 1.055, 17.226], [5.452, 8.53, 15.307], [1.713, 5.267, 18.908], [8.748, 2.426, 18.897], [1.512, 7.779, 18.457], [5.178, 10.132, 16.818], [3.661, 7.564, 15.39], [5.361, 2.227, 19.115], [10.49, 0.801, 13.214], [7.274, 1.709, 15.616], [7.093, 2.754, 20.754], [1.469, 9.163, 16.927], [3.618, 7.325, 13.478], [9.04, 2.214, 15.718], [10.192, 0.676, 15.199], [10.457, 8.069, 12.278], [6.621, 9.465, 13.89], [10.228, 9.481, 16.481], [1.484, 2.717, 14.924], [3.45, 3.586, 16.575], [6.303, 3.058, 16.608], [5.238, 4.582, 16.616], [6.607, 5.759, 17.184], [7.094, 7.953, 20.598], [2.247, 2.138, 16.634]]}, "structure_after_r2SCAN": {"cell_angstrom": [10.5, 10.5, 30.0], "elements": "O Si O O Si O O O Si O O O Si Si O O Si O O Si Si Si O O O O O O O Si Si O O Si O Si Si O Si O O O O O O O Si O O Si O Si O Si O Si O O O Si O O O Si O O Si Si O O O O O O Hf O O Hf O Hf O Hf O O Hf O O O O O O Hf O O Hf Hf O O Hf O Hf O O O O O O Hf Hf Hf O Hf O Hf Hf O Hf O O O O Hf O O O Hf Hf O O Hf O O O Hf O O Hf O O O Hf O O O O O O O O O O Zr Ta O O Ta O Ta O O Zr O Ta O O O O Ta O O Ta", "tags": "111010011110011110000000011011011100110100001000111110100110100100001011222122221211212122112121111122112111112221121122112212211222121112221221111111111111111111111111111", "positions_angstrom": [[1.695, 10.03, 11.514], [1.093, 0.988, 11.916], [6.014, 6.226, 9.259], [5.727, 4.44, 7.535], [4.718, 7.202, 12.08], [9.86, 3.636, 6.135], [4.069, 10.345, 7.873], [8.094, 7.925, 10.89], [1.843, 3.319, 13.369], [6.864, 3.851, 9.871], [5.87, 8.185, 12.573], [3.89, 1.062, 5.531], [5.192, 7.603, 6.319], [6.341, 1.873, 12.437], [0.739, 5.447, 10.558], [3.144, 5.831, 9.342], [1.603, 6.345, 9.522], [2.062, 2.992, 5.884], [9.553, 6.292, 6.293], [6.739, 4.906, 8.692], [4.602, 10.347, 6.328], [10.162, 10.208, 6.761], [0.714, 2.523, 8.071], [4.682, 3.587, 5.447], [3.867, 2.398, 7.79], [8.196, 8.236, 13.514], [3.111, 4.304, 13.373], [0.279, 1.008, 5.963], [8.83, 2.184, 9.105], [8.644, 8.742, 9.596], [3.622, 2.554, 6.17], [1.517, 7.879, 10.06], [5.334, 4.772, 14.529], [8.946, 7.56, 12.27], [6.201, 0.14, 6.496], [4.479, 6.776, 9.163], [0.686, 8.865, 11.034], [0.508, 1.586, 10.522], [4.22, 1.172, 8.815], [5.14, 2.975, 12.374], [7.399, 4.626, 5.559], [4.439, 8.884, 5.621], [8.222, 4.952, 8.006], [5.248, 6.187, 5.524], [4.61, 1.246, 10.267], [1.017, 6.368, 8.0], [5.783, 4.693, 5.942], [9.318, 7.638, 8.628], [9.176, 5.96, 12.337], [10.216, 4.889, 11.707], [3.581, 8.81, 16.708], [4.702, 4.375, 13.066], [2.189, 2.074, 12.386], [8.778, 4.847, 6.459], [6.145, 0.255, 12.555], [7.301, 9.563, 6.998], [8.658, 9.953, 6.22], [0.568, 4.179, 12.878], [5.045, 5.602, 12.054], [10.303, 7.266, 7.384], [7.464, 1.88, 11.293], [10.142, 0.188, 8.315], [4.367, 7.405, 7.689], [8.12, 2.952, 10.329], [7.586, 9.566, 8.601], [0.325, 8.695, 6.73], [10.347, 1.604, 9.082], [0.586, 2.57, 6.456], [9.267, 3.803, 11.028], [6.732, 8.081, 6.596], [9.872, 9.541, 10.328], [4.362, 7.658, 10.551], [8.866, 9.179, 22.354], [5.366, 6.456, 22.553], [1.867, 7.93, 23.939], [8.914, 7.531, 18.63], [3.608, 1.534, 24.363], [0.113, 0.094, 22.833], [5.359, 3.927, 22.356], [0.113, 5.343, 22.84], [5.392, 7.294, 18.746], [5.368, 7.93, 23.944], [3.591, 2.55, 20.623], [0.462, 1.619, 17.006], [7.114, 0.092, 22.84], [4.888, 4.652, 18.512], [7.112, 1.532, 24.368], [0.222, -0.151, 20.684], [0.116, 9.225, 24.306], [1.864, 6.456, 22.551], [0.148, 7.757, 20.507], [8.872, 3.676, 20.222], [1.863, 1.206, 22.547], [1.83, 7.741, 15.386], [8.86, 2.679, 23.944], [1.792, 8.965, 20.223], [3.53, 10.256, 20.71], [7.028, 0.518, 17.14], [7.212, 1.06, 19.13], [5.719, 0.414, 14.975], [1.861, 2.678, 23.94], [7.119, 9.226, 24.316], [1.793, 10.217, 18.546], [2.19, 2.373, 18.547], [3.616, 6.786, 24.363], [7.068, 2.417, 13.783], [5.282, 10.049, 18.796], [5.373, 3.641, 20.264], [10.517, 1.137, 18.918], [3.594, 6.246, 18.834], [0.113, 1.531, 24.364], [3.614, 5.343, 22.838], [8.865, 6.456, 22.552], [3.718, 1.085, 19.187], [1.932, 3.734, 20.225], [8.863, 1.209, 22.551], [0.071, 6.31, 19.083], [0.127, 5.084, 20.726], [3.618, 9.228, 24.314], [0.117, 6.784, 24.367], [8.96, 10.3, 18.861], [8.868, 8.891, 20.248], [5.371, 9.177, 22.358], [5.364, 1.205, 22.554], [8.99, 5.03, 18.73], [8.867, 7.93, 23.941], [7.113, 5.341, 22.841], [0.216, 2.597, 20.318], [3.637, 5.124, 20.648], [3.613, 0.092, 22.837], [7.104, 3.974, 24.318], [1.87, 9.177, 22.353], [3.889, 6.13, 16.547], [5.36, 2.68, 23.942], [7.099, 10.266, 20.707], [3.446, 7.753, 20.238], [5.349, 8.709, 20.275], [8.855, 3.929, 22.36], [7.118, 6.782, 24.368], [1.861, 3.927, 22.357], [7.272, 6.328, 18.819], [0.106, 3.974, 24.314], [3.609, 3.977, 24.314], [7.025, 5.083, 20.493], [8.189, 10.472, 14.683], [1.897, 0.169, 15.629], [3.844, 0.935, 17.069], [5.528, 8.428, 15.195], [1.796, 5.152, 18.746], [8.804, 2.277, 18.728], [1.544, 7.693, 18.278], [5.267, 10.014, 16.678], [3.702, 7.476, 15.269], [5.424, 2.084, 18.953], [10.539, 0.784, 13.117], [7.336, 1.67, 15.48], [7.167, 2.577, 20.599], [1.5, 9.073, 16.759], [3.653, 7.328, 13.352], [9.088, 2.22, 15.56], [10.244, 0.67, 15.09], [10.505, 8.077, 12.263], [6.663, 9.416, 13.788], [10.264, 9.444, 16.337], [1.506, 2.668, 14.831], [3.561, 3.466, 16.392], [6.378, 3.005, 16.49], [5.316, 4.521, 16.446], [6.679, 5.714, 16.973], [7.159, 7.77, 20.423], [2.334, 2.039, 16.503]]}, "run_times": ["melt and quench of 2 cells with the learned potential PET-MAD, 64 runs (171 atoms): 2,105 to 7,622 s each on 4 vCPUs (AMD EPYC, Intel Xeon).", "r²SCAN relaxation, 127 runs (171 atoms): 131 to 678 s each on 16 vCPUs (AMD EPYC, Intel Xeon).", "HSE06 single point, 4 runs (171 atoms): 549 to 724 s each on 16 vCPUs (AMD EPYC)."]}